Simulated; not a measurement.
{"formula": "GaF3", "space_group": "R-3c", "property": "band gap", "method": {"name": "HSE06, without phonons or spin–orbit coupling, but for the values that name the coupling", "program": "dft", "known_error": "In our tests on 19 halides to which it gave over 6 eV, HSE06 was 2 eV narrower than the measured gap on average."}, "notes": ["HSE06's band edges were sought on its k-mesh, at points where the ground state's bands lie at or near their edges, and where its own levels pointed to a narrower gap. So a place that symmetry doesn't fix is usually taken from those bands, and is only rough.", "Coordinates of k are in the reciprocal axes of the conventional cell."], "structure": {"cell": {"a": 4.937, "c": 13.103}, "sites": [["Ga", "6b", 0, 0, 0], ["F", "18e", 0.3807, 0, 0.25]], "relaxed_in": "r²SCAN", "starting_structure": "a measured one from the Crystallography Open Database"}, "values": {"band_gap_eV": 7.75, "gap_type": "indirect, but nearly direct", "valence_top_at": "near k = (0.11, 0.11, 0)", "conduction_bottom_at": "Γ", "least_direct_gap_eV": 7.77, "least_direct_gap_at": "Γ", "band_gap_with_spin_orbit_eV": 7.75}, "measured": ["Measured: band gap 9.6 eV (rhombohedral).", "Measured: band gap 9.8 eV."], "ground_state": {"method": "r²SCAN", "program": "dft", "energy_above_hull_meV_per_atom": 0, "band_gap_eV": 6.22, "magnetic_order": "none"}, "notes_on_the_results": {"notes": ["At their nearest, the two edges' k-points lie 0.28 Å⁻¹ apart.", "Spin–orbit coupling doesn't change the gap in r²SCAN on this structure, and so is taken not to change HSE06's."]}, "run_times": {"this_property": ["HSE06 single point with band energies (8 atoms, 4×4×4 k-mesh, bands at 2 k-points): 14 s on 16 vCPUs (AMD EPYC).", "r²SCAN+SOC single point with band energies (8 atoms, 100 k-points, with a search for the band edges): 26 s on 16 vCPUs (Intel Xeon).", "Together these used 11 vCPU-minutes.", "Of these, the runs added for a study of the band edges with spin–orbit coupling used 6.9 vCPU-minutes."]}}